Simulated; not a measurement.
{"what": "The passage of one Ar atom from the gas through monolayer 1H-WSe₂ with two Se vacancies, one in each face and as close as they can be.", "series": ["Gases through monolayer 1H-WSe₂ with two Se vacancies, one in each face and as close as they can be (the gas changes)", "Ar through openings in monolayer 1H-WSe₂ (the opening changes)", "Ar through sheets with two chalcogen vacancies, one in each face and as close as they can be (the sheet changes)"], "method": "Plane-wave PAW DFT in VASP 6.6.1, with Gaussian smearing of 0.01 eV, and a correction of the energy for the cell's dipole. Structures, and every value that names no other method, are from r²SCAN+rVV10 on Γ alone, at its own lattice constant. Structures, paths and vibrations are on quicker settings (450 eV, coarser grids and softer datasets), and the values under energies are single points at 500 eV. At each minimum and top the next lower total moment was tried too. So was the next higher, if the free guest and the empty sheet have that much, if moments were opposed, or if the gap for turning a spin was under 1.2 eV. Where a low-lying state had two or more unpaired electrons on separate atoms, one start with those opposed was tried as well. The values of HSE06+D3(BJ), rev-vdW-DF2, RPBE+D3(0) are single points at those structures, from r²SCAN+rVV10's lowest spin state and any of another total within 0.4 eV, and not their own minima or saddles. D3 is added by the library dftd3, with no three-body term. Each value under energies includes the change that r²SCAN+rVV10 gave on a shifted 2×2 k-mesh. The periodic cell is neutral, with one guest, and the sheet free-standing, with no substrate or field. Spin is collinear, with no spin–orbit coupling. Energies are static, with no zero-point or thermal terms, except where they say so.", "search": "The learned potential PET-MAD-S 1.6 proposed the structures. It relaxed the gas from 36 random places and turns within the sheet, each at a fixed height and within 2.1 Å of the defect's middle, and from ten above it. From 6 of the lowest of those in which the gas and the sheet stayed whole, it pulled the gas out to both sides, which gave 6 whole ways through. r²SCAN+rVV10 followed the lowest 2 unlike ones from end to end, by our own optimiser: each image was relaxed across the path, with a spring to its proposed place, and the saddles of any highest humps were then converged with no spring. A saddle's order was tested only in the gas's own vibrations. Minima were relaxed in r²SCAN+rVV10 with every atom free and the cell fixed. No way was tried on which the gas comes out in pieces or changes atoms with the sheet, and reactions weren't searched for, so a lower route or minimum may exist.", "lab_check": "This kind missed four of its five marks against measurements, in r²SCAN+rVV10, one of them only for want of two rates. The barriers out of bilayer silica's cage for Ar, Kr and Xe are 1% under, 11% over and 22% over those that we infer from release temperatures on Ru (Zhong et al., Adv. Funct. Mater. 29, 1806583), so their rise from Ar to Xe is 57% too steep. Ten wells on graphene are 19% deeper in all than values scaled from graphite's, and neon's twice as deep. Three wells' heights are within 4%. Of twelve measured limits on rates through perfect sheets, ten are met, and for two we have no rate. We found no measured barrier for a known vacancy, boundary or hole, so those are unchecked.", "known_errors": "The search can miss a lower path or minimum. Eight random cases were searched again, harder and from another seed: seven gave the same within 2 meV, and one a top 16% higher. In cells 1.8 times as large, three cases on graphene and h-BN had tops and wells within 7%. The other functionals are at the main one's lattice constant, so part of their spread is strain. In graphene and h-BN, RPBE gains about 0.8 eV for each Å by which the sheet's bonds lengthen in all, which can be most of a low barrier, and rev-vdW-DF2 a third of that. On the chalcogenides that turns the relaxations' noise into up to 0.01 eV, or all of helium's well. ", "definitions": "Energies count from the free, relaxed gas and the empty sheet, unless they say otherwise. The path runs from above the sheet to below it. A height is that of the gas's centre of mass over the sheet's middle plane, as that lies about the opening. A well is a minimum in which the gas is whole, and none of its atoms lies within 1.2 times their covalent radii's sum of one of the sheet's. A minimum that fails that test counts as bonded, but for a noble gas's. The energy that is simply called the well's is that of the lowest before the path's first hump, or where the faces are alike, of any deeper one after its last, whose mirror image would come first. One within the opening is any between the first and last humps, and can lie outside the sheet. The contacts are the shortest, and the tightest for the atoms' covalent radii, and needn't be whole shells. An element's widening is the mean move, away from the gas and within the sheet's plane, of its atom that is nearest to the gas and any up to 0.3 Å further.", "empty_sheet": {"cell": "W27Se52", "lattice_constant_A": 3.304, "faces_are_alike": true, "widest_straight_channel_radius_to_the_nuclei_A": 1.79, "cell_moment_muB": 0, "gap_between_the_cells_levels_at_Γ_eV": {"r²SCAN+rVV10": 1.29, "HSE06+D3(BJ)": 1.69}, "about": "It was relaxed from the lowest form that an earlier search, in our DFT code, had found from starts near the plain cut. One whose atoms have hopped to other sites could be lower.", "largest_move_as_the_opening_relaxed_A": 0.29}, "free_gas": {"moment_muB": 0}, "energies": {"top_over_the_free_gas_eV": {"r²SCAN+rVV10": 5.52, "HSE06+D3(BJ)": 5.06, "rev-vdW-DF2": 5.55, "RPBE+D3(0)": 6.16}, "well_over_the_free_gas_eV": {"r²SCAN+rVV10": -0.153, "HSE06+D3(BJ)": -0.194, "rev-vdW-DF2": -0.147, "RPBE+D3(0)": -0.165}, "top_over_the_well_eV": {"r²SCAN+rVV10": 5.67, "HSE06+D3(BJ)": 5.25, "rev-vdW-DF2": 5.69, "RPBE+D3(0)": 6.33}}, "agreement": {"top_over_the_free_gas": "The 4 functionals span 1.10 eV (20% of r²SCAN+rVV10's value), and agree on the sign.", "well_over_the_free_gas": "The 4 functionals span 0.047 eV (31% of r²SCAN+rVV10's value), and agree on the sign."}, "the_gas's_vibrations_per_cm": {"about": "Harmonic, with the sheet held still, and negative where imaginary. Those under about 100 are within the noise.", "at_the_top": [192, 215], "along_the_path": -52}, "what_zero_point_energy_would_add_to_the_top_eV": 0.025, "rates": {"about": "Passages a second through one opening, from the gas at 1 bar, by harmonic transition-state theory with no tunnelling: the prefactor times exp(−top/kT). The prefactor has the ideal gas's free energy, and its vibrations and zero-point energy, free and at the top, with the sheet held still and soft or imaginary modes taken as at least 50 cm⁻¹. It counts one saddle, however many alike there are, and assumes that the opening is empty, so it's rough, by a factor of ten or more. A method whose rate would exceed that at which the gas arrives at the channel is left out.", "at_25_C": {"the_gas's_entropy_J_per_mol_K": 155, "log10_of_arrivals_per_s": 8.4, "log10_of_the_prefactor_per_s": 5.8, "log10_of_the_rate_per_s": {"r²SCAN+rVV10": -87.5, "HSE06+D3(BJ)": -79.8, "rev-vdW-DF2": -88.0, "RPBE+D3(0)": -98.4}, "spread_in_decades": 18.6}, "at_400_C": {"the_gas's_entropy_J_per_mol_K": 172, "log10_of_arrivals_per_s": 8.2, "log10_of_the_prefactor_per_s": 6.0, "log10_of_the_rate_per_s": {"r²SCAN+rVV10": -35.4, "HSE06+D3(BJ)": -31.9, "rev-vdW-DF2": -35.6, "RPBE+D3(0)": -40.1}, "spread_in_decades": 8.2}}, "well_before_the_top": {"height_A": 4.15, "from_the_axis_A": 0.01, "closest_contacts_A": ["Ar to Se 4.02", "Ar to Se 4.02", "Ar to Se 4.03", "Ar to Se 4.03", "Ar to Se 4.03", "Ar to W 4.45"], "bader_charge_e": -0.02, "largest_move_of_a_sheet_atom_A": 0.0, "cell_moment_muB": 0, "gap_between_the_cells_levels_at_Γ_eV": {"r²SCAN+rVV10": 1.29, "HSE06+D3(BJ)": 1.68}}, "top_of_the_path": {"height_A": 0.93, "from_the_axis_A": 0.72, "closest_contacts_A": ["Ar to W 2.64", "Ar to W 2.64", "Ar to W 2.79"], "bader_charge_e": -0.09, "widening_A": {"W": 0.84}, "largest_move_of_a_sheet_atom_A": 1.78, "sheet_bonds_opened": ["W–W from 2.80 to 4.90 Å", "W–W from 2.80 to 4.90 Å"], "sheet_bonds_made": ["Se–W from 4.41 to 2.68 Å", "Se–W from 4.41 to 2.73 Å"], "cell_moment_muB": 0, "largest_opposed_moments_in_the_atoms'_spheres_muB": {"r²SCAN+rVV10": [0.45, -0.45], "HSE06+D3(BJ)": [0.57, -0.56], "RPBE+D3(0)": [0.23, -0.23]}, "gap_between_the_cells_levels_at_Γ_eV": {"r²SCAN+rVV10": 0.53, "HSE06+D3(BJ)": 0.96}, "energy_of_deforming_the_sheet_alone_eV": 3.91}, "path": {"about": "In r²SCAN+rVV10 on the quicker settings and the coarser mesh, with the smearing's entropy. Here energies count from the first image, in which the gas is already near the sheet, at about -0.12 eV from the free gas. The images include the saddles that were climbed. The others are only roughly relaxed, on springs, and can lie a few per cent over those. Of two humps that mirror each other only one was climbed. ", "images_height_A": [4.65, 4.12, 3.61, 3.1, 2.85, 2.66, 2.64, 2.06, 1.56, 0.93, 0.52, 0.0, -0.52, -1.03, -1.54, -2.06, -2.61, -2.61, -2.83, -3.09, -3.61, -4.12, -4.65], "images_eV": [0.0, -0.03, 0.04, 0.53, 2.02, 3.74, 3.85, 4.51, 5.16, 5.35, 5.39, 5.38, 5.39, 5.4, 5.18, 4.52, 3.98, 3.58, 1.89, 0.49, 0.05, -0.03, 0.0], "saddles": [{"height_A": 0.93, "eV": 5.35}], "other_paths_tops_eV": [6.75]}, "structures": {"about": "Cartesian positions in Å, from r²SCAN+rVV10, of the guest and then of 24 of the sheet's atoms about its way.", "cell": [[14.869, 8.585, 0.0], [-14.869, 8.585, 0.0], [0.0, 0.0, 17.0]], "empty": ["W 3.25 -1.88 0.00", "W 1.40 0.81 0.00", "Se 3.16 0.02 1.65", "Se 3.16 0.02 -1.65", "W 4.90 0.95 0.00", "W -1.40 0.81 0.00", "W -3.28 3.76 0.00", "Se -1.60 2.73 1.65", "Se -1.60 2.73 -1.65", "W 0.00 3.75 0.00", "Se 1.60 2.73 1.65", "Se 1.60 2.73 -1.65", "W 3.28 3.76 0.00", "W -1.62 -4.72 0.00", "W -3.25 -1.88 0.00", "Se -1.56 -2.75 1.65", "Se -1.56 -2.75 -1.65", "W 1.62 -4.72 0.00", "W 0.00 -1.62 0.00", "Se 1.56 -2.75 1.65", "Se 1.56 -2.75 -1.65", "W -4.90 0.95 0.00", "Se -3.16 0.02 1.65", "Se -3.16 0.02 -1.65"], "well_before_the_top": ["Ar -0.01 0.01 4.15", "W 3.25 -1.88 0.00", "W 1.40 0.81 0.00", "Se 3.16 0.02 1.65", "Se 3.16 0.02 -1.65", "W 4.90 0.96 0.00", "W -1.40 0.81 0.00", "W -3.28 3.76 0.00", "Se -1.60 2.73 1.65", "Se -1.60 2.73 -1.65", "W 0.00 3.75 0.00", "Se 1.59 2.73 1.65", "Se 1.60 2.73 -1.65", "W 3.28 3.76 0.00", "W -1.62 -4.72 0.00", "W -3.25 -1.88 0.00", "Se -1.56 -2.74 1.65", "Se -1.56 -2.75 -1.65", "W 1.62 -4.72 0.00", "W 0.00 -1.61 0.00", "Se 1.56 -2.74 1.65", "Se 1.56 -2.75 -1.65", "W -4.90 0.96 0.00", "Se -3.16 0.02 1.65", "Se -3.16 0.02 -1.65"], "top_of_the_path": ["Ar 0.63 0.36 0.96", "W 3.38 -1.98 0.06", "W 2.93 1.69 0.14", "Se 3.57 -0.13 1.79", "Se 3.40 -0.08 -1.57", "W 5.27 0.70 0.05", "W -1.82 0.48 -0.02", "W -3.25 3.71 -0.01", "Se -1.61 2.61 1.60", "Se -1.53 2.60 -1.57", "W -0.02 3.92 0.06", "Se 1.67 3.16 1.79", "Se 1.63 2.98 -1.57", "W 3.24 4.21 0.05", "W -1.73 -4.74 -0.02", "W -3.45 -1.99 -0.03", "Se -1.83 -2.87 1.72", "Se -1.80 -2.87 -1.76", "W 1.59 -4.67 -0.01", "W -0.49 -1.82 -0.02", "Se 1.46 -2.71 1.60", "Se 1.48 -2.62 -1.57", "W -4.97 0.87 -0.02", "Se -3.40 -0.15 1.72", "Se -3.38 -0.13 -1.76"]}, "run_times": ["r²SCAN+rVV10 relaxations of the perfect sheet's unit in VASP, at eight lattice constants (3 atoms): 619 s on 32 vCPUs (AMD EPYC).", "r²SCAN+rVV10 relaxation in VASP, with any trials of other spin states, 5 runs (79 to 80 atoms): 381 to 1,307 s each on 32 vCPUs (AMD EPYC, Intel Xeon).", "a search for resting places and paths, by the learned potential PET-MAD-S 1.6 (80 atoms): 438 s on 8 vCPUs (Intel Xeon).", "r²SCAN+rVV10 relaxation of one image across its path, in VASP, 73 runs (80 atoms): 298 to 18,733 s each on 16 vCPUs (AMD EPYC, Intel Xeon).", "r²SCAN+rVV10 search for a saddle in VASP, with the guest's vibrations and any trials of other spin states there, 4 runs (80 atoms): 8,222 to 15,129 s each on 32 vCPUs (AMD EPYC).", "r²SCAN+rVV10 search for the lowest crossing of two spin states, in VASP (80 atoms): 15,754 s on 32 vCPUs (AMD EPYC).", "single points in VASP, with any trials of other spin states, by r²SCAN+rVV10, rev-vdW-DF2, RPBE+D3(0), 3 runs (79 to 80 atoms): 3,342 to 16,060 s each on 16 vCPUs (AMD EPYC, Intel Xeon).", "single points in VASP, with any trials of other spin states, by r²SCAN+rVV10, HSE06+D3(BJ), 3 runs (79 to 80 atoms): 2,276 to 9,145 s each on 32 vCPUs (AMD EPYC, Intel Xeon).", "single points in VASP, with any trials of other spin states, by r²SCAN+rVV10 (79 atoms): 6,010 s on 16 vCPUs (AMD EPYC).", "single points in VASP, with any trials of other spin states, by r²SCAN+rVV10, rev-vdW-DF2, RPBE+D3(0) (1 atoms): 286 s on 8 vCPUs (Intel Xeon).", "single points in VASP, with any trials of other spin states, by r²SCAN+rVV10, HSE06+D3(BJ) (1 atoms): 252 s on 8 vCPUs (AMD EPYC).", "single points in VASP, with any trials of other spin states, by r²SCAN+rVV10 (1 atoms): 88 s on 8 vCPUs (AMD EPYC)."]}